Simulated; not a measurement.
{"formula": "Mg6TiO8", "space_group": "Fm-3m", "property": "surface energy and band edges", "of": {"face": "(1 0 0)", "terminations": ["O, with Mg4O2 at 0.15 Å beneath it as cut", "Mg2TiO4, with O at 1.95 Å beneath it as cut"]}, "method": {"name": "r²SCAN on a slab, with HSE06 for the band edges that are marked so", "program": "dft", "known_error": "In our tests on ten faces, ionisation energies were on average 0.4 eV off in HSE06 and 0.8 in r²SCAN, and up to 1.1 and 1.7 too low (MgO), and seven faces' affinities 0.3 and 0.4 eV off on average, and up to 0.9 and 1.2; the surface energy is untested."}, "notes": ["The band edges are the crystal's own, and leave out the face's states in the gap, which either side may hold.", "The cut breaks 16.9 Mg–O (2.11 Å) and 2.8 Ti–O (1.95 Å) bonds per nm², for the two new faces together.", "The slab's two sides differ, so its energy and stress are their means, and any pair of numbers is in the order of the terminations.", "The slab is bare and stoichiometric. A learned potential (PET-OMat) chose its cut and starting positions, from which r²SCAN relaxed it, with its middle held. A reconstruction may have been missed.", "The remaining notes are on the crystal's structure and ground state.", "In a wide-gap oxide of Ti, V, Nb, Ta, Mo or W, the gap in r²SCAN is typically 0 to 15% below the measured edge of absorption, by our tests."], "structure": {"cell": {"a": 8.427}, "sites": [["Mg", "24d", 0, 0.25, 0.25], ["Ti", "4a", 0, 0, 0], ["O", "8c", 0.25, 0.25, 0.25], ["O", "24e", 0.2319, 0, 0]], "relaxed_in": "r²SCAN", "starting_structure": "a calculated one, made by putting other elements into a structure from the Materials Project or the Crystallography Open Database and relaxing it with the learned potential PET-OMat", "slab": {"atoms": 75, "thickness_A": 21.1, "surface_cell": {"a": 5.96, "b": 5.96, "gamma": 90.0}}}, "values": {"mean_surface_energy_J_per_m2": 1.06, "ionisation_energy_eV": [5.83, 6.07], "electron_affinity_eV": [1.7, 1.94], "ionisation_energy_hse06_eV": [6.52, 6.76], "electron_affinity_hse06_eV": [1.05, 1.29], "filled_surface_states_above_valence_top_eV": 0.41, "mean_tensile_surface_stress_averaged_over_directions_N_per_m": 2.5, "outer_atoms_move_out_from_slab_middle_A": [{"O": 0.12}, {"Mg": 0.01, "Ti": -0.13, "O": 0.0}]}, "ground_state": {"method": "r²SCAN", "program": "dft", "energy_above_hull_meV_per_atom": 32, "magnetic_order": "none"}, "run_times": {"this_property": ["The learned potential PET-OMat, first guess at the structure, which DFT may not use (15 atoms): 7 s on 4 vCPUs (Intel Xeon).", "The learned potential PET-OMat, screening and relaxations of candidate slabs (at most 128 atoms, 7 faces): 3.4 min on 16 vCPUs (AMD EPYC).", "r²SCAN single point, 2 runs (75 atoms, 16 k-points, cell with vacuum): 13 to 21 s each on 16 vCPUs (AMD EPYC).", "r²SCAN single point, 3 runs: from 12 s (15 atoms, 96 k-points) to 46 s (45 atoms, 9 k-points, cell with vacuum) on 4 vCPUs (Intel Xeon), summing to 95 s.", "r²SCAN relaxation in a fixed cell (45 atoms, 9 k-points, cell with vacuum, 4 steps): 22 s on 4 vCPUs (Intel Xeon 6975P-C).", "r²SCAN relaxation in a fixed cell (75 atoms, 9 k-points, cell with vacuum, 5 steps): 14 s on 16 vCPUs (AMD EPYC).", "r²SCAN single point with band energies (75 atoms, 16 k-points, bands at 17 k-points, cell with vacuum): 25 s on 16 vCPUs (AMD EPYC).", "r²SCAN single point with band energies (15 atoms, 4×4×4 k-mesh, bands at 1 k-point): 7 s on 4 vCPUs (Intel Xeon).", "HSE06 single point with band energies (15 atoms, 4×4×4 k-mesh, bands at 1 k-point): 12 s on 16 vCPUs (AMD EPYC).", "HSE06 single point (45 atoms, 9 k-points, cell with vacuum): 31 s on 16 vCPUs (AMD EPYC).", "Together these used 93 vCPU-minutes."]}}